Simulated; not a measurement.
{"material": "amorphous SiO₂/largely crystalline HfO₂ with an oxide layer of Nb, at 10.9×10¹⁴ cations/cm²", "family": "thinner and thicker dipole layers between amorphous silica and largely crystalline hafnia", "design": {"dopant": "Nb", "codopant": null, "share": 50, "cations": 12}, "added_cations_1e14_per_cm2": {"Nb": 10.88}, "method": "Learned potentials made this structure. NEP89 quenched the two films, and PET-MAD relaxed them, and then, with every mass set to 25 u, melted the middle of the stack at 5000 K, held it at 3200 K for 4.5 ps, cooled it to 1400 K in 9 ps and then to 100 K, and relaxed it. r²SCAN in our DFT code at 500 eV (PAW, Γ point, dipole correction) then relaxed it for up to 12 steps, towards 0.12 eV/Å. Atoms tagged 0 stayed where the potentials put them, and those tagged 2 moved as one body. The undoped stacks' and crystalline oxides' values were calculated beforehand in our DFT code, with the same PAW files. A threshold shift is the vacuum step of a blank, which is the same stack with a layer of HfO₂, less this stack's. The blank's layer has as many cations as this one. What HSE06 adds to the blank is taken from a blank with eight. No cell was tested for whether bonds still join the silica to the hafnia.", "check_against_measurements": {"summary": "At these doses this method failed its check, on La, Al and Y. With 4 cations their shifts from the blank were 0.165 V off (root mean square), where predicting no shift gives 0.166, and with 12 they were 0.37 V off, against 0.29. From the stack with no layer, which wasn't the check's zero, they were 0.05 and 0.20 V off. At both doses the three came out in the measured order, and differences between them were 0.04 and 0.31 V off, against 0.26 and 0.47 for predicting none. The measured values were interpolated or scaled from other doses. The other elements, and the gap, thickness and energy, are unchecked.", "properties": {}}, "limits": "There is no silicon channel, gate metal or fixed charge, and the layer was put at the interface by hand. The potentials have no explicit long-range electrostatics. PET-MAD's energies favour large dipoles more than r²SCAN's do, so it probably exaggerates differences between layers. The slab's free faces can set its gap. The melt's height is fixed by an assumed volume for each oxide, which the added thickness mostly repeats.", "zero_of_the_shifts": "The blank only adds HfO₂ to HfO₂, which should shift nothing, yet its vacuum step lies 0.41 ± 0.05 V from that of the stack with no layer, for an unknown cause. So the zero of these shifts is unsure by about that much, and those from the blank were mostly more negative than the measured ones.", "cells": 127, "threshold_shift_V": {"mean": -0.447, "standard_error": 0.063}, "added_thickness_angstrom": {"mean": 5.015, "standard_error": 0.022}, "slab_gap_r2SCAN_plus_HSE06_opening_eV": {"mean": 4.011, "standard_error": 0.042}, "energy_per_cation_from_crystalline_oxide_eV": {"mean": 0.113, "standard_error": 0.021}, "single_cells_shifts_V": [-0.29, 0.62, -1.21, 2.07, 0.05, -0.43, -0.87, -1.16, -1.16, 0.41, 0.41, -0.57, -0.78, -0.03, -0.83, 0.0, -0.66, -0.68, -0.25, 0.16, 0.04, -0.95, -0.21, -0.21, -0.03, -0.67, -0.8, -0.08, -1.39, 0.06, -0.99, 0.09, -0.97, -0.85, -0.3, -1.48, -1.65, -1.16, -1.04, -0.53, -0.58, -0.59, -0.3, -0.31, -0.82, -2.17, 0.84, 0.06, -0.65, -0.9, -0.8, -0.83, -0.35, -0.46, -1.35, -0.63, 1.12, -0.29, 0.61, -0.53, 0.19, -0.09, -0.29, -0.55, -0.4, -1.49, -0.67, -0.61, -0.69, 0.37, 0.53, -0.94, -0.16, -0.66, -0.67, -1.5, -1.23, -0.59, -0.26, -0.39, -0.27, -1.57, 0.81, -0.88, -0.01, 0.84, -0.47, -0.39, 0.73, -0.08, -0.42, -1.04, -1.68, -3.28, -0.28, -0.99, -0.78, 0.1, -1.03, 0.67, 0.49, -0.37, -0.86, -0.49, -0.65, 0.31, 0.19, -0.69, -0.23, -0.52, -0.45, 0.19, -1.04, -1.09, 0.11, 0.77, -0.58, -0.7, -0.64, 0.31, 0.41, -0.03, 0.16, -0.22, -1.74, -0.92, -1.07], "report": "Means over 127 cells, each ± its standard error. Learned potentials melted, quenched and relaxed them, and r²SCAN relaxed their middles further.\nLeft out: 1 because the gap was under 0.2 eV.\nThreshold shift from the blank: −0.45 ± 0.06 V. Single cells scatter by 0.70 V, with quartiles of −0.86, −0.49 and −0.02 V.\nThat is a dipole of −0.11 ± 0.02 D for each added cation, counted positive where the hafnia's side is positive.\nFrom the stack with no layer, the shift would be −0.03 ± 0.06 V. At this dose that zero came nearer the measurements, on the three elements that were compared.\nFormal ionic charges on the same atoms, with no electronic screening, would give −1.15 ± 0.41 V from the blank.\nIn 4 of the cells, HSE06 at fixed atoms moves the shift by −0.00 ± 0.03 V. That isn't included.\nNo measured shift was compared for Nb.\nNb: effective coordination number 4.8, with Nb–O bonds of 1.93 Å. Of its oxygens, 21% also bind Si and 46% Hf. Its depths have a standard deviation of 2.3 Å.\nAgainst the stack with no layer, Si–O–Si bridges change by −0.6 ± 0.2 a cell, and oxygens on just one Si by +1.4 ± 0.3. Against the blank, whose HfO₂ itself opens about two bridges, they change by +1.7 ± 0.2 and −3.4 ± 0.3.\nThickness added to the stack with no layer: +5.01 ± 0.02 Å. The melt was held 4.80 Å taller, by an assumed 44.1 Å³ for each added cation with its oxygen, so this thickness mostly repeats an input.\nGap of the whole slab: 4.01 ± 0.04 eV, against 5.10 in the blank. It is r²SCAN's mean of 2.94 eV, plus the 1.08 eV that HSE06 adds in 4 of the cells.\nIn r²SCAN the highest filled state lies 95% on O, with 49% in the two unmelted outer layers. In r²SCAN the lowest empty state lies 66% on Nb, 31% on O, with 0% in the two unmelted outer layers. A state's shares are as our DFT code divides it among the atoms, and another division would give other shares.\nEnergy to take in a cation from Nb₂O₅ (space group 15, relaxed in r²SCAN in VASP): +0.11 ± 0.02 eV. It includes what the fast quench leaves in the glass.\nThe blank's layer has as many cations as this one. What HSE06 adds to the blank is taken from a blank with eight. No cell was tested for whether bonds still join the silica to the hafnia.\nr²SCAN's root mean square force on the melted atoms was 0.19 eV/Å before it relaxed them. The largest force left in a cell has a median of 0.10 eV/Å, and is at most 1.68.", "run_times": ["melt and quench of 2 cells with the learned potential PET-MAD, 64 runs (186 atoms): 3,165 to 6,610 s each on 4 vCPUs (AMD EPYC, Intel Xeon).", "r²SCAN relaxation in our DFT code, 128 runs (186 atoms): 113 to 1,153 s each on 16 vCPUs (AMD EPYC, Intel Xeon).", "HSE06 single point in our DFT code, 4 runs (186 atoms): 591 to 1,228 s each on 16 vCPUs (AMD EPYC, Intel Xeon)."]}